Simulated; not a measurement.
{"formula": "MgMnSe2", "space_group": "P-4m2", "property": "quasiparticle band gap", "method": {"name": "G₀W₀ from r²SCAN, without phonons or spin–orbit coupling, but for the values that name the coupling", "program": "VASP 6.6.1", "known_error": "In our tests on 16 magnetic insulators of 3d metals, G₀W₀ from r²SCAN missed the measured gap, mostly an optical one, by 0.35 eV on average and by 1.1 at worst, and was usually too narrow."}, "notes": ["Whether the gap is direct is judged in the zone of the magnetic cell, which is twice as large as the crystal's primitive cell and folds its bands.", "Excitations within a partly filled d shell can absorb light far below this gap.", "VASP gives the quasiparticle levels, in the ground state's magnetic order, and our own scripts extrapolate them in k-points and basis and interpolate them between k-points.", "The remaining notes are on the crystal's structure and ground state.", "r²SCAN+rVV10 can choose the wrong magnetic order, or give one to a crystal that really has none."], "structure": {"cell": {"a": 4.152, "c": 5.878}, "sites": [["Mg", "1a", 0, 0, 0], ["Mn", "1c", 0.5, 0.5, 0.5], ["Se", "2g", 0, 0.5, 0.255]], "relaxed_in": "r²SCAN+rVV10", "starting_structure": "a calculated one, made by putting other elements into a structure from the Materials Project or the Crystallography Open Database and relaxing it with the learned potential PET-OMat"}, "values": {"band_gap_eV": 3.88, "gap_type": "indirect, but nearly direct", "least_direct_gap_eV": 3.9, "numerical_error_eV": 0.17, "band_gap_with_spin_orbit_eV": 3.79, "band_gap_in_r²SCAN_eV": 2.88, "quasiparticle_weight_at_valence_top": 0.75, "quasiparticle_weight_at_conduction_bottom": 0.8}, "ground_state": {"method": "r²SCAN+rVV10", "program": "our DFT code", "energy_above_hull_meV_per_atom": 29, "band_gap_eV": 2.84, "magnetic_order": "antiferromagnetic"}, "notes_on_the_results": {"notes": ["In r²SCAN+rVV10 the valence-band top lies elsewhere.", "By their charge within the atoms' spheres, at the nearest k-points that were calculated, the states at the top are 35% Se p and 31% Mn d, and those at the bottom 26% Se s. At the bottom, most of the charge lies between the spheres. At the k-points that were calculated, the lowest empty level with 35% or more of its charge in d orbitals lies 0.42 eV above the bottom. It has 36% in them, with most on Mn. In r²SCAN that margin is 0.08 eV. In these runs r²SCAN's own gap is 2.88 eV, and these two states lie 2.96 eV apart in it. The electrons' permittivity ε∞, in the RPA on r²SCAN's orbitals, is 4.6 on the finest mesh. The quasiparticles' weights Z are 0.75 at the top and 0.80 at the bottom.", "Convergence: meshes of 4, 16 and 27 k-points, with the screening and the empty bands cut off at 100 eV, put the two edge states 3.77 eV apart. Extrapolating the mesh changes that by +0.02 eV, and extrapolating the basis by +0.08 eV. These steps are numerical, and only their sum is G₀W₀'s gap. The basis's effect was found on a coarse mesh, in the chemical cell with parallel spins, with cutoffs of up to 400 eV, and carried to these states by a fit on their orbitals. The gap's numerical error is about ±0.17 eV, mostly from the basis.", "With spin–orbit coupling and the spins along c, the gap is 3.79 eV and the lowest empty d level lies 0.41 eV above the bottom. The shifts are those of like states in self-consistent r²SCAN+U, at the edges' k-points and others near them in energy. That run has a U of 4 eV, starts from the collinear filling of the d orbitals, and tries no other."]}, "run_times": {"this_property": ["Our DFT code, r²SCAN+rVV10 single point with band energies (8 atoms, 200 k-points, bands at 7 k-points, spin-polarised): 19 s on 4 vCPUs (Intel Xeon)."]}}